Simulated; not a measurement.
{"material": "Ce(001) on TaB(111) (CrB structure)", "family": "metal films on borides", "design": {"metal": "Ce(001)", "substrate": "TaB(111)"}, "interface": "Ce(001) on TaB(111) (CrB structure)", "metal_structure": "fcc", "model": "A clean film on a clean face, at 0 K. It is strained to a common cell with at least six of its atoms to a layer, and never to a smaller one or a multiple of that, even where the two lattices match, so it usually meets the face at many different sites. The work of adhesion is the work to part them, or twice the metal's surface energy if that is less. The contact angle follows from it by the Young–Dupré equation.", "method": "r²SCAN+rVV10 with PAW at 450 eV, in the DFT code. The learned potential PET-MAD searched for the face's reconstruction and the film's placing, and DFT relaxed the lowest that it found, with the ceramic's lower half held and the film's outer layers rigid. There is no dipole correction. Each material's crystal and surface energy, and an insulator's band edges, were calculated once beforehand, and aren't among this design's timed runs.", "check_against_measurements": {"summary": "The work of adhesion was compared with published wetting, mostly read at second hand (Samsonov 1973, Passerone 2006 and 2007, and others). Nearly all is of liquid drops, whose works were divided by 0.78, the median ratio of the liquids' measured tensions to the calculated surface energies. On 18 pairs, changes were 1.21 J/m² off, against 1.36 for predicting none. All 18 were calculated to wet fully, though 13 were measured at over 90°, perhaps on oxidised faces. Each value is then twice the metal's surface energy, whatever the substrate. With one disputed pair, Cu on TiB₂, the method is no better than predicting no change. The height is unchecked. Those pairs are all on TiB₂, ZrB₂ and HfB₂, so the other borides are unchecked, as are films of Sb, Bi and compounds.", "properties": {"work of adhesion": {"bar": "missed, with an error in a change of 1.21 J/m² where at most 0.45 was allowed, and 55% of signs right where 80% were needed", "least_change_taken_as_resolved": "1.3 J/m²"}}}, "caution": "Some of these results are doubtful; see the notes after them.", "work_of_adhesion_J_per_m2": 2.92, "work_to_part_J_per_m2": 3.28, "work_to_part_before_sides_relax_J_per_m2": 4.04, "work_to_part_by_PET_MAD_J_per_m2": 3.19, "given_back_as_sides_relax_J_per_m2": {"film": 0.64, "ceramic": 0.11}, "contact_angle_degrees": 0, "metal_surface_energy_J_per_m2": 1.46, "ceramic_surface_energy_mean_of_both_faces_J_per_m2": 3.65, "first_layer_above_highest_ceramic_atom_angstrom": 2.26, "first_layer_to_nearest_ceramic_atom": {"Ce–B": {"least_angstrom": 2.67, "mean_angstrom": 2.71, "film_atoms": 8, "film_atoms_near_the_least": 8, "near_means_within_angstrom": 0.35}, "Ce–Ta": {"least_angstrom": 3.1, "mean_angstrom": 3.25, "film_atoms": 8, "film_atoms_near_the_least": 7, "near_means_within_angstrom": 0.35}}, "in_the_top_angstrom_of_a_cell_of_the_bare_face": "2 B and 2 Ta", "area_angstrom2": 81.4, "film_principal_strains": [-0.0155, -0.032], "angle_as_laid_between_film_shortest_in_plane_bond_and_face_shortest_repeat_degrees": 44.3, "k_mesh": [6, 2, 1], "crystals": ["TaB is indexed in Cmcm, with a = 3.272 Å, b = 8.666 Å, c = 3.150 Å, as DFT relaxed it. It started from the Crystallography Open Database's entry 2310099, which PET-MAD relaxed first."], "structure_relaxed_by_PET_MAD": {"cell_angstrom": [[1.156, 4.393, 0.0], [-17.371, 4.393, 0.0], [0.0, 0.0, 27.928]], "elements": ["B", "B", "B", "B", "Ta", "Ta", "Ta", "Ta", "Ta", "Ta", "Ta", "Ta", "B", "B", "B", "B", "B", "B", "B", "B", "Ta", "Ta", "Ta", "Ta", "Ta", "Ta", "Ta", "Ta", "B", "B", "B", "B", "B", "B", "B", "B", "Ta", "Ta", "Ta", "Ta", "Ta", "Ta", "Ta", "Ta", "B", "B", "B", "B", "B", "B", "B", "B", "Ta", "Ta", "Ta", "Ta", "Ta", "Ta", "Ta", "Ta", "B", "B", "B", "B", "Ce", "Ce", "Ce", "Ce", "Ce", "Ce", "Ce", "Ce", "Ce", "Ce", "Ce", "Ce", "Ce", "Ce", "Ce", "Ce", "Ce", "Ce", "Ce", "Ce", "Ce", "Ce", "Ce", "Ce", "Ce", "Ce", "Ce", "Ce", "Ce", "Ce", "Ce", "Ce"], "positions_angstrom": [[-3.413, 3.931, 5.5], [-8.044, 3.931, 5.5], [-12.676, 3.931, 5.5], [-16.152, 8.323, 5.5], [0.015, 1.878, 5.654], [-4.616, 1.878, 5.654], [-8.092, 6.27, 5.654], [-12.724, 6.27, 5.654], [-1.126, 4.546, 6.122], [-5.758, 4.546, 6.122], [-10.39, 4.546, 6.122], [-15.021, 4.546, 6.122], [-2.376, 2.531, 6.036], [-7.007, 2.531, 6.036], [-10.483, 6.923, 6.036], [-15.115, 6.923, 6.036], [-3.39, 1.636, 7.627], [-6.866, 6.029, 7.627], [-11.498, 6.029, 7.627], [-16.129, 6.029, 7.627], [-3.495, 4.016, 7.821], [-8.126, 4.016, 7.821], [-12.758, 4.016, 7.821], [-16.234, 8.408, 7.821], [-1.14, 2.262, 8.265], [-5.771, 2.262, 8.265], [-9.247, 6.654, 8.265], [-13.879, 6.654, 8.265], [-1.254, 4.64, 8.452], [-5.886, 4.64, 8.452], [-10.518, 4.64, 8.452], [-15.149, 4.64, 8.452], [-2.231, 3.75, 9.857], [-6.856, 3.757, 9.85], [-11.49, 3.761, 9.842], [-14.968, 8.142, 9.844], [-3.495, 1.735, 10.028], [-6.963, 6.136, 10.021], [-11.604, 6.137, 10.02], [-16.23, 6.126, 10.02], [0.016, 4.374, 10.455], [-4.61, 4.382, 10.463], [-9.24, 4.393, 10.449], [-13.878, 4.38, 10.458], [-1.256, 2.359, 10.65], [-5.876, 2.368, 10.656], [-9.358, 6.771, 10.641], [-13.984, 6.751, 10.648], [-2.222, 1.468, 12.07], [-5.688, 5.883, 12.071], [-10.328, 5.903, 12.047], [-14.967, 5.852, 12.083], [-2.334, 3.837, 12.243], [-6.968, 3.859, 12.22], [-11.584, 3.871, 12.211], [-15.101, 8.209, 12.198], [0.008, 2.059, 12.618], [-4.618, 2.092, 12.648], [-8.092, 6.498, 12.618], [-12.758, 6.523, 12.663], [-0.067, 4.475, 12.762], [-4.693, 4.504, 12.782], [-9.328, 4.534, 12.75], [-13.948, 4.498, 12.768], [-8.668, 3.991, 15.24], [-5.793, 6.077, 14.79], [-12.699, 4.417, 15.212], [-10.481, 6.092, 14.77], [-16.663, 8.228, 15.249], [-14.086, 9.878, 14.863], [-21.156, 8.442, 15.327], [-18.464, 10.33, 14.839], [-7.678, 7.365, 17.758], [-5.968, 4.993, 17.304], [-11.778, 8.686, 17.897], [-10.105, 6.052, 17.444], [-16.136, 9.762, 17.488], [-14.324, 6.954, 17.111], [-20.529, 10.942, 17.356], [-18.851, 8.247, 17.653], [-8.028, 5.371, 20.118], [-5.279, 7.018, 20.118], [-12.371, 6.469, 20.118], [-9.622, 8.116, 20.118], [-16.714, 7.567, 20.118], [-13.964, 9.214, 20.118], [-21.056, 8.665, 20.118], [-18.307, 10.312, 20.118], [-7.45, 7.567, 22.428], [-5.857, 4.822, 22.428], [-11.793, 8.665, 22.428], [-10.199, 5.92, 22.428], [-16.136, 9.763, 22.428], [-14.542, 7.018, 22.428], [-20.478, 10.862, 22.428], [-18.885, 8.116, 22.428]]}, "structure_relaxed_by_DFT": {"cell_angstrom": [[1.156, 4.393, 0.0], [-17.371, 4.393, 0.0], [0.0, 0.0, 27.928]], "elements": ["B", "B", "B", "B", "Ta", "Ta", "Ta", "Ta", "Ta", "Ta", "Ta", "Ta", "B", "B", "B", "B", "B", "B", "B", "B", "Ta", "Ta", "Ta", "Ta", "Ta", "Ta", "Ta", "Ta", "B", "B", "B", "B", "B", "B", "B", "B", "Ta", "Ta", "Ta", "Ta", "Ta", "Ta", "Ta", "Ta", "B", "B", "B", "B", "B", "B", "B", "B", "Ta", "Ta", "Ta", "Ta", "Ta", "Ta", "Ta", "Ta", "B", "B", "B", "B", "Ce", "Ce", "Ce", "Ce", "Ce", "Ce", "Ce", "Ce", "Ce", "Ce", "Ce", "Ce", "Ce", "Ce", "Ce", "Ce", "Ce", "Ce", "Ce", "Ce", "Ce", "Ce", "Ce", "Ce", "Ce", "Ce", "Ce", "Ce", "Ce", "Ce", "Ce", "Ce"], "positions_angstrom": [[-3.413, 3.931, 5.5], [-8.044, 3.931, 5.5], [-12.676, 3.931, 5.5], [-16.152, 8.323, 5.5], [0.015, 1.878, 5.654], [-4.616, 1.878, 5.654], [-8.092, 6.27, 5.654], [-12.724, 6.27, 5.654], [-1.126, 4.546, 6.122], [-5.758, 4.546, 6.122], [-10.39, 4.546, 6.122], [-15.021, 4.546, 6.122], [-2.376, 2.531, 6.036], [-7.007, 2.531, 6.036], [-10.483, 6.923, 6.036], [-15.115, 6.923, 6.036], [-3.39, 1.636, 7.627], [-6.866, 6.029, 7.627], [-11.498, 6.029, 7.627], [-16.129, 6.029, 7.627], [-3.495, 4.016, 7.821], [-8.126, 4.016, 7.821], [-12.758, 4.016, 7.821], [-16.234, 8.408, 7.821], [-1.14, 2.262, 8.265], [-5.771, 2.262, 8.265], [-9.247, 6.654, 8.265], [-13.879, 6.654, 8.265], [-1.254, 4.64, 8.452], [-5.886, 4.64, 8.452], [-10.518, 4.64, 8.452], [-15.149, 4.64, 8.452], [-2.236, 3.755, 9.848], [-6.861, 3.758, 9.845], [-11.495, 3.756, 9.845], [-14.974, 8.145, 9.841], [-3.505, 1.74, 10.03], [-6.979, 6.135, 10.029], [-11.615, 6.133, 10.03], [-16.247, 6.131, 10.022], [0.01, 4.39, 10.451], [-4.616, 4.396, 10.457], [-9.25, 4.39, 10.45], [-13.885, 4.387, 10.452], [-1.257, 2.377, 10.644], [-5.883, 2.382, 10.65], [-9.365, 6.771, 10.642], [-13.994, 6.763, 10.643], [-2.236, 1.475, 12.096], [-5.701, 5.876, 12.083], [-10.34, 5.88, 12.078], [-14.982, 5.863, 12.078], [-2.34, 3.844, 12.237], [-6.972, 3.85, 12.236], [-11.6, 3.847, 12.228], [-15.094, 8.226, 12.208], [-0.004, 2.102, 12.612], [-4.614, 2.11, 12.621], [-8.106, 6.493, 12.617], [-12.761, 6.51, 12.642], [-0.074, 4.495, 12.768], [-4.702, 4.511, 12.78], [-9.337, 4.514, 12.754], [-13.972, 4.496, 12.754], [-8.678, 3.898, 15.27], [-5.823, 6.18, 14.751], [-12.885, 4.287, 15.236], [-10.626, 5.866, 14.793], [-16.616, 8.371, 15.286], [-14.149, 10.024, 14.792], [-21.223, 8.597, 15.342], [-18.572, 10.326, 14.835], [-7.708, 7.801, 17.916], [-5.987, 4.967, 17.552], [-11.89, 8.865, 17.925], [-10.124, 6.331, 17.66], [-16.264, 10.024, 17.815], [-14.294, 7.276, 17.601], [-20.597, 11.124, 17.683], [-18.907, 8.287, 17.803], [-8.133, 5.579, 20.208], [-5.384, 7.226, 20.208], [-12.476, 6.677, 20.208], [-9.726, 8.325, 20.208], [-16.818, 7.776, 20.208], [-14.069, 9.423, 20.208], [-21.161, 8.874, 20.208], [-18.412, 10.521, 20.208], [-7.555, 7.775, 22.518], [-5.962, 5.03, 22.518], [-11.898, 8.874, 22.518], [-10.304, 6.128, 22.518], [-16.24, 9.972, 22.518], [-14.647, 7.226, 22.518], [-20.583, 11.07, 22.518], [-18.99, 8.324, 22.518]]}, "work_of_adhesion_is_capped": "The calculated work to part is larger than the metal's own work of cohesion, so the work of adhesion is the latter. The work to part is the interface's, and a margin of under about 0.1 J/m² doesn't settle which would break first.", "notes_on_the_results": {"warnings": ["The first layer's atoms have moved sideways against one another by 1.2 Å in rms, so that layer has turned or rearranged under the rest of the film, and the results are for that structure. In PET-MAD this placing takes 3.19 J/m² to part, against a median of 3.19 for all 16.", "Relaxed from where they part, the two sides would give 3.61 J/m². The work to part is less, since a side lies lower when it's relaxed as it was first made."]}, "run_times": ["search of a film's placings with PET-MAD (96 atoms): 87 s on 16 vCPUs (AMD EPYC).", "r²SCAN+rVV10 relaxation of a slab, 5 runs (32 to 96 atoms): 2,615 to 4,981 s each on 16 vCPUs (AMD EPYC, Intel Xeon).", "r²SCAN+rVV10 relaxation of a slab, 2 runs (64 atoms): 50 to 234 s each on 16 vCPUs (AMD EPYC)."]}